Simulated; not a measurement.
{"fragment": "NH2", "formula": "H2N", "covered_by": "CH2CHCH2*, 2 in the cell, or 1.8 a nm²", "face": "Mo(110)", "about": "Part of a network of reactions for the thermal atomic layer deposition of Mo on itself. The slab was cut from the crystal at rev-vdW-DF2's lattice (a = 3.149 Å), and is 6.7 Å thick, with its lowest 50% of atoms held. In rev-vdW-DF2's tests of this slab with Cl, CO and an adatom, a finer k-mesh than the energies' moved an energy of adsorption by up to 0.03 eV (1.5%), a wider cell (where the site was the same) by 0.02 eV (0.8%), and more held layers by 0.02 eV (0.9%), where the percentages are of those energies' mean size. ", "method": "Plane-wave PAW DFT in our DFT code. rev-vdW-DF2 made the structures and vibrations, from starts that learned potentials proposed, and r²SCAN+rVV10, optB88-vdW and RPBE are single points on those structures. optB88-vdW is close kin to rev-vdW-DF2, so their agreement shows little. RPBE has no dispersion, so it binds large fragments too weakly, to the slab and to each other. A star marks what is adsorbed. Energies are electronic, with no zero-point energy unless they say so. PET-MAD ran with D3 dispersion. The slab is Mo64, with its lowest 32 atoms held, in a cell of 1.12 nm² by 22.5 Å, with a dipole correction. Its k-mesh is 2×2 shifted for structures and 3×3 for energies, which are extrapolated from a Gaussian smearing of 0.2 eV. Each energy had a search for lower electronic states. rev-vdW-DF2's also tested for a magnet, and the other methods have spin only where it found one. In a bond or a structure the slab's atoms are marked (s) and the layer's (l), and z is from the slab's highest atom under the layer alone. Atoms count as bonded within 1.22 times the sum of their covalent radii plus 0.1 Å, and hollows of different stacking aren't told apart. Wavenumbers are with the slab held still, so by the reduced mass the stretch of a bond to one of its atoms is too low, by up to about half where that atom is much the lighter. The layer is held still too, so the stretch of a heavy atom's bond to one of its light atoms can be several times too low. The layer's copies are spectators, and whatever the equation names is added to them. Every structure has that same count, which stay whole on the slab but are arranged anew, and its energy is taken against the layer alone, as its own search arranged it, which needn't be the lowest way. What is added can squeeze the spectators into the rest of a small cell, which can cost more than on a wide face at this coverage. Only a metal atom that is added, bare or in a complex, may bond to spectators, and not if one of its ligands is their like. Any other bond to one counts as another species, and so as another step. Whether such a layer would form, or last at a process's temperature, isn't tested here.", "the_layer_alone_in_rev-vdW-DF2": {"copies_by_their_bonds": {"C to 1 Mo; C to 2 Mo; C to 3 Mo; H to 1 Mo (×2)": 2}}, "known_errors": ["Against 9 binding energies of H, O and small molecules on Ru, Rh and Ir, derived from measurements, the mean absolute error was 0.33 eV (29% of the mean size) in rev-vdW-DF2, 0.49 (43%) in r²SCAN+rVV10, 0.33 (29%) in optB88-vdW and 0.29 (25%) in RPBE. In rev-vdW-DF2, all of them were too strong. RPBE's error is mostly that of NH₃ and two alkanes, which it binds too weakly or not at all. In rev-vdW-DF2, 7 differences between them of over 0.2 eV (0.61 on average) were 25% off, and 100% had the right sign. So rev-vdW-DF2 missed our pass mark (0.2 eV and 25%, with differences under 50% off and 85% right in sign). Trends between faces are barely tested. No measured case had a halogen, a precursor or a large ligand, or was on Mo or a compound.", "That check is of clean faces. Among spectators only two values were checked, water's binding among O on Ru and CO's barrier to burning among O on Rh (with 0.44 of a layer, against the measured 0.5), and the mean absolute error was 0.18 eV (20% of the mean size) in rev-vdW-DF2, 0.33 (37%) in r²SCAN+rVV10, 0.18 (21%) in optB88-vdW and 0.27 (30%) in RPBE. These are too few for a pass.", "A lower arrangement may exist. A fragment that is no step's reactant has seldom had such a start.", "Of 161 random states and tops on covered faces, a search twice as long from another seed found one lower by over 0.1 eV for 29 (18%), by 1.12 eV at most, and only a higher one for 25. It found one for 1 of the 2 that had none.", "In 14 random cases with no spin in the narrower cells, VASP's r²SCAN+rVV10 gave the saddles' heights over their two ends within 0.008 eV of this program's on average (1.0% of their mean size), and 0.04 eV at worst."], "search": "The learned potential PET-MAD relaxed 72 starts, and then 32 changes to the lowest. Some were set aside, as a spectator broke up (1 start); it bonded to a spectator (1 start). Another learned potential relaxed the lowest again. DFT relaxed 4 of the proposed structures.", "reaction": "NH3(g) → NH2* + 0.5 H2(g)", "its_energy_eV": {"covered": {"rev-vdW-DF2": -1.21, "r²SCAN+rVV10": -1.28, "optB88-vdW": -1.24, "RPBE": -0.68, "range": "0.60 eV, 54% of their mean size (0.07 eV without RPBE)", "signs": "agree"}, "clean": {"rev-vdW-DF2": -1.24, "r²SCAN+rVV10": -1.3, "optB88-vdW": -1.27, "RPBE": -0.73}}, "rise_from_the_clean_face_eV": {"rev-vdW-DF2": 0.03, "r²SCAN+rVV10": 0.02, "optB88-vdW": 0.03, "RPBE": 0.06, "range": "0.04 eV, of values near zero (0.01 eV without RPBE)", "signs": "too near zero to tell"}, "in_rev-vdW-DF2": {"bonded": "N to 2 Mo", "bonded_on_the_clean_face": "N to 2 Mo", "bonds_to_the_slab_Å": {"N1–Mo(s)": [2.17, 2.18]}, "own_bonds_Å": {"N1–H2": 1.02, "N1–H3": 1.03}, "bader_charge_e": -0.53, "bader_charges_e": {"N1": -1.21, "H2": 0.34, "H3": 0.34}, "work_function_eV": {"the_layer_alone": 3.99, "with_it": 3.74}, "wavenumbers_cm-1": "157 287 466 600 621 667 1483 3310 3390", "to_the_nearest_spectators_Å": ["H3–H(l) 2.50", "H2–H(l) 3.23"], "structure_Å": "N1 0.00 0.00 1.71; H2 -0.04 0.86 2.27; H3 0.08 -0.79 2.36; Mo(s) -1.36 -0.12 0.02; Mo(s) 1.34 -0.17 0.00; H(l) -0.60 -3.17 1.98; H(l) -3.10 1.88 2.25"}, "run_times": ["a search for a fragment's layers with the learned potential PET-MAD (128 atoms): 2,305 s on 16 vCPUs (AMD EPYC).", "anneals by molecular dynamics, and relaxations with a learned potential, and not DFT (80 atoms): 103 s on one shared H100.", "relaxations with a learned potential, and not DFT, 2 runs (80 to 83 atoms): 1 to 2 s each on one shared H100.", "rev-vdW-DF2 relaxation of a slab in our DFT code, 9 runs (80 to 83 atoms): 72 to 126 s each on 16 vCPUs (AMD EPYC, Intel Xeon).", "rev-vdW-DF2 single point on a slab in our DFT code, with a search for lower electronic states, 4 runs (80 to 83 atoms): 27 to 1,149 s each on 16 vCPUs (AMD EPYC, Intel Xeon).", "a search for a fragment's poses with the learned potential PET-MAD (67 atoms): 61 s on 16 vCPUs (AMD EPYC).", "a search for a fragment's poses among spectators with the learned potential PET-MAD (83 atoms): 185 s on 16 vCPUs (AMD EPYC).", "r²SCAN+rVV10 single point on a slab in our DFT code, with a search for lower electronic states, 2 runs (80 to 83 atoms): 192 to 320 s each on 16 vCPUs (Intel Xeon).", "optB88-vdW single point on a slab in our DFT code, with a search for lower electronic states, 2 runs (80 to 83 atoms): 49 to 80 s each on 16 vCPUs (AMD EPYC).", "RPBE single point on a slab in our DFT code, with a search for lower electronic states, 2 runs (80 to 83 atoms): 44 to 64 s each on 16 vCPUs (AMD EPYC).", "rev-vdW-DF2 force constants of an adsorbate by finite differences in our DFT code (83 atoms): 821 s on 16 vCPUs (Intel Xeon)."]}